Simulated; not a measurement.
{"formula": "TiTe2", "space_group": "P-3m1", "property": "band gap", "method": {"name": "HSE06, without phonons or spin–orbit coupling, but for the values that name the coupling", "program": "dft", "known_error": "In our tests HSE06 closed several narrow gaps, of up to 0.3 eV, and an optical one of 0.75 eV. A zero can also be false where the real crystal has a lower symmetry."}, "notes": ["The calculation keeps the crystal's symmetry, so it could miss a gap that needs orbitals or charges to order, or atoms to pair."], "caution": "The crystal's structure or ground state is in some doubt; see the notes after the results.", "structure": {"cell": {"a": 3.78, "c": 6.622}, "sites": [["Ti", "1a", 0, 0, 0], ["Te", "2d", "1/3", "2/3", 0.2565]], "relaxed_in": "r²SCAN+rVV10", "starting_structure": "a guess, made by putting other elements into another crystal's structure, and relaxing or resizing it with learned potentials"}, "values": {"band_gap_eV": 0.0, "band_gap_with_spin_orbit_eV": 0.0}, "measured": ["Measured: band gap 0 eV (metallic, no gap)."], "ground_state": {"method": "r²SCAN+rVV10", "program": "dft", "energy_above_hull_meV_per_atom": 0, "band_gap_eV": 0.0, "band_gap_with_spin_orbit_eV": 0.0, "magnetic_order": "none"}, "notes_on_the_results": {"notes": ["When HSE06 is made self-consistent with spin–orbit coupling, there is still no gap.", "The remaining notes are on the crystal's structure and ground state.", "The crystal's relaxation began in space group P-3m1 with 9 atoms in the primitive cell, and ended within 0.03 Å of a smaller cell in that group.", "Only estimates put some other structures of this formula higher, so one may still be lower. They rest on stored DFT results in the DFT code's r²SCAN, shifted by a fit to the scale of the DFT code's r²SCAN+rVV10. Only the shift depends on structures that a learned potential relaxed."]}, "run_times": {"this_property": ["HSE06 single point with band energies (3 atoms, 196 k-points, bands at 2 k-points): 15 s on 16 vCPUs (AMD EPYC).", "HSE06 single point (3 atoms, 196 k-points): 5 s on 16 vCPUs (AMD EPYC).", "r²SCAN+SOC single point with band energies (3 atoms, 375 k-points, with a search for the band edges over many further k-points): 13 s on 4 vCPUs (AMD EPYC).", "HSE06+SOC single point with band energies (3 atoms, 196 k-points, bands at 2 k-points): 2.0 min on 16 vCPUs (AMD EPYC).", "r²SCAN single point, 2 runs (3 atoms): 5 s (144 k-points) and 16 s (3,000 k-points) on 4 vCPUs (AMD EPYC).", "r²SCAN single point with band energies (3 atoms, 648 k-points, bands at 320 k-points): 13 s on 4 vCPUs (AMD EPYC).", "Together these used 40 vCPU-minutes."]}}